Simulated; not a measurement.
{"material": "amorphous Si₅₉C₃₀H₁₁ at 2.535 g/cm³", "nominal_atomic_percent": {"C": 30.0, "H": 11.0, "Si": 59.0}, "how_its_cells_were_made": "Learned potentials (NEPs) cooled 6 melts of about 109 atoms (starting temperature 3100 to 3700 K) at 7.1 to 120 K/ps, at the stated density. Of several coolings of each, the amorphous one of lowest energy was annealed by the learned potential PET-MAD. The amorphous ones were 3 from NEP89 and 3 from the NEP fitted to PBEsol. VASP, in r²SCAN+rVV10 without spin, then relaxed each glass's atoms at 0 K. Springs hindered gas molecules from forming while it was hot. The density is an input. So fast a quench leaves far more dangling bonds than a real film has, and the composition may really crystallise or unmix.", "cell": "Number 3 of 6. One cell's values scatter about the glass's.", "atoms_in_the_cell": {"C": 33, "H": 12, "Si": 65}, "structure": {"method": "A learned potential's quench, last relaxed in r²SCAN+rVV10 by our DFT code.", "cubic_cell_side_angstrom": 11.353, "positions_angstrom": {"C": [[11.02, 1.23, 2.83], [4.36, 7.64, 8.9], [0.25, 9.6, 10.54], [3.36, 4.16, 6.61], [2.03, 0.67, 0.87], [3.36, 5.85, 3.85], [10.7, 11.21, 5.68], [1.8, 10.78, 3.71], [5.96, 8.89, 10.8], [5.42, 3.79, 4.5], [0.27, 6.99, 0.68], [8.55, 10.49, 9.68], [2.34, 8.99, 1.3], [9.44, 2.2, 7.23], [1.01, 5.1, 5.35], [2.58, 1.82, 8.46], [2.72, 2.48, 3.45], [0.85, 7.72, 3.69], [7.65, 7.27, 9.33], [10.46, 0.88, 11.24], [8.86, 8.07, 0.33], [1.19, 1.89, 5.88], [5.74, 10.25, 8.14], [5.24, 9.6, 6.78], [2.88, 10.24, 9.73], [8.22, 9.09, 6.78], [2.29, 10.51, 6.68], [5.38, 6.39, 6.07], [4.36, 1.35, 5.99], [11.16, 8.43, 6.56], [10.79, 9.72, 1.97], [0.2, 0.42, 8.51], [2.6, 7.3, 6.44]], "H": [[9.37, 5.07, 1.27], [9.65, 4.54, 8.63], [4.25, 0.32, 3.1], [8.73, 0.09, 1.74], [6.9, 10.41, 4.64], [9.56, 4.6, 5.42], [4.55, 3.44, 9.64], [7.77, 5.46, 11.35], [5.6, 5.95, 10.73], [9.42, 3.0, 6.48], [5.15, 6.27, 1.79], [8.8, 3.11, 0.51]], "Si": [[6.72, 9.29, 5.61], [5.97, 9.42, 1.21], [2.05, 5.35, 6.94], [5.82, 2.1, 7.0], [1.23, 0.01, 5.39], [6.37, 1.69, 2.84], [5.97, 0.4, 0.95], [2.0, 6.67, 4.73], [10.0, 3.1, 8.8], [4.47, 2.13, 4.26], [7.5, 5.95, 3.0], [3.6, 3.38, 1.95], [11.0, 1.22, 6.9], [10.66, 7.8, 4.73], [9.89, 0.44, 4.12], [3.97, 2.06, 9.67], [4.03, 10.81, 6.02], [5.93, 3.99, 2.69], [1.11, 9.33, 2.74], [0.76, 1.79, 11.33], [9.14, 2.15, 10.78], [4.31, 4.98, 5.3], [0.94, 5.79, 8.94], [2.45, 5.35, 2.16], [7.82, 8.89, 10.36], [7.43, 0.61, 10.39], [7.99, 1.66, 4.51], [0.31, 6.33, 2.45], [1.57, 8.77, 7.01], [8.71, 6.43, 10.7], [2.78, 6.99, 9.77], [10.5, 10.96, 9.86], [4.54, 6.93, 2.99], [7.91, 8.18, 1.97], [1.26, 3.31, 4.58], [0.85, 2.15, 9.12], [9.92, 9.66, 6.24], [0.68, 3.87, 0.88], [8.34, 7.35, 7.64], [7.1, 5.78, 6.35], [7.94, 1.08, 6.77], [2.9, 2.4, 6.73], [2.15, 7.2, 0.64], [1.94, 10.32, 0.03], [10.68, 8.57, 0.48], [11.02, 5.55, 10.95], [10.61, 5.62, 5.67], [6.92, 3.57, 5.58], [7.68, 10.44, 8.0], [4.66, 9.45, 9.5], [10.99, 3.13, 2.89], [9.46, 9.45, 3.31], [10.22, 0.14, 1.53], [10.63, 6.92, 7.59], [1.61, 0.98, 2.71], [2.07, 11.33, 8.37], [3.97, 8.95, 2.2], [3.73, 1.49, 0.52], [5.86, 7.18, 9.94], [3.64, 10.49, 3.8], [4.38, 7.69, 7.01], [5.69, 0.78, 8.83], [1.53, 8.86, 9.35], [9.66, 5.06, 2.76], [6.25, 7.26, 4.57]]}}, "density": {"method": "It's an input.", "g_per_cm3": 2.53}, "pressure": {"method": "The static pressure at that density, in r²SCAN+rVV10 by our DFT code.", "known_error": "It was within 1.5 GPa of VASP's in 19 films. It depends on the quench, and isn't a prediction of a deposited film's stress.", "gpa": 0.4}, "thermal_conductivity": {"method": "Calculated by the harmonic theory of Allen and Feldman, in r²SCAN+rVV10 without spin, by our plane-wave PAW DFT code. That relaxed the cell's atoms again at its volume, to 0.003 eV/Å, and found its force constants by perturbation theory, at 500 eV and the k-point (¼, ¼, ¼). They were interpolated to 4×4×4 wavevectors. The long-ranged forces of the Born charges are left out in this cell, where the filled and empty levels at that k-point, which may be a defect's, lie within 0.5 eV, and the levels there are smeared by 0.05 eV. A mode's diffusivity sums its couplings to the others by the heat flux, and we gave that sum's delta function a Gaussian's standard deviation of 1.5 meV, which is four spacings of the lower half of the modes. The modes have Bose–Einstein statistics, and the structure is frozen at every temperature. Anharmonicity, the long free paths of sound waves, any electrons' heat and a film's interfaces are left out.", "known_error": "It failed its check, and can read far too low. For 17 films of silicon nitride, silicon and carbon at room temperature, it gave a median 0.7 of the measured value, and 0.4 to 1.0 for eight in ten. It told them apart no better than one constant does. Hydrogenated silicon came out at a third of the measured value, and a bulk diamond-like carbon at under a tenth. Three carbon films read 0.8 to 1.5 at room temperature, and 0.4 to 0.9 at 100 K.", "cautions": ["Some of these results are doubtful; see the notes after them."], "at_300_k_w_per_m_k": 0.844, "along_x_y_and_z_at_300_k_w_per_m_k": [0.908, 0.733, 0.891], "by_temperature_w_per_m_k": {"100 K": 0.4, "150 K": 0.587, "200 K": 0.71, "250 K": 0.79, "300 K": 0.844, "400 K": 0.908, "500 K": 0.943, "600 K": 0.963}, "notes_on_the_results": {"cautions": ["In this cell, halving or doubling the Gaussian changes the value at 100 K by 17%."]}}, "run_times": ["r²SCAN+rVV10 relaxation, perturbation theory and Allen–Feldman sums in our DFT code (110 atoms): 689 s on 16 vCPUs (AMD EPYC)."]}